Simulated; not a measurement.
{"formula": "K3Np2PuTe6", "space_group": "C2/m", "property": "relaxed structure and formation energy", "method": {"name": "r²SCAN+rVV10", "program": "dft", "known_error": "On compounds of Pa to Cm in our tests, with or without rVV10, it missed over 50 measured formation enthalpies by 0.07 to 0.08 eV per atom and 147 volumes by 2.2% on average."}, "notes": ["A learned potential took the relaxation's first steps, and DFT finished it. No distortion of lower symmetry was looked for, except any that an order of spins or orbitals brings, so the crystal may be unstable against one.", "The values with spin–orbit coupling rest on a further run, with no atom moved and the spins started along c. All the others leave it out. With Pa to Cm we haven't tested the coupling's effect on the formation energy against measurement, and it can differ much between functionals and between programs.", "The hull is built from a list of measured and predicted phases of these elements, in the same method. Most of those were relaxed by a learned potential and then loosely by DFT, which in a few left the potential's cell as it was.", "In our tests the cohesive energies of Th to Cm missed by up to 1 eV per atom.", "The density takes Pu's mass number as 244.", "A label such as K1 counts that element's sites, in the structure's order.", "The formation energy is relative to bcc K, α-Np, distorted δ-Pu (not its usual form, antiferromagnetic in r²SCAN+rVV10, unlike the real metal) and trigonal Te.", "Our list of phases has no other structure of this formula, so none was compared.", "A partly filled 5f shell has several states in r²SCAN, and a calculation can end in one that is up to 0.1 eV per atom above the lowest, with another gap and another ranking of the magnetic orders.", "The moments on neptunium and plutonium are the spins alone, without the orbital moment, which opposes the spin and is usually as large or larger. The real moments on neptunium and plutonium, and their order, may be quite different, or they may vanish. With five 5f electrons plutonium's real moment is about 1 μB at most, and with six it is zero, so a larger spin here doesn't mean a larger real moment.", "Neptunium and plutonium have no stable isotopes, so this crystal is radioactive.", "With moments on an open 5f shell, the gap in r²SCAN+rVV10 was typically one to two thirds of HSE06's in our tests, both without spin–orbit coupling, which may narrow them.", "With spin–orbit coupling a gap in r²SCAN+rVV10 is usually too narrow, so it needn't be nearer the real one than the gap without.", "r²SCAN+rVV10 can choose the wrong magnetic order, or give one to a crystal that really has none."], "values": {"formation_energy_eV_per_atom": -1.446, "energy_above_hull_meV_per_atom": 0, "cohesive_energy_eV_per_atom": 4.06, "band_gap_eV": 0.61, "gap_is_direct": false, "least_direct_gap_eV": 0.76, "density_g_per_cm3": 6.04, "volume_Å3_per_atom": 36.65, "magnetic_order": "ferromagnetic", "kind_of_order_is_decided_in_this_method": null, "net_moment_μB_per_formula_unit": 13.0, "formation_energy_with_spin_orbit_eV_per_atom": -1.399, "band_gap_with_spin_orbit_eV": 0.45, "dimensions_of_bonding": 3, "is_polar": false, "nearest_neighbours_Å": {"Pu–Te": 3.16, "Np–Te": 3.17, "K–Te": 3.5}, "neighbours": {"K1": "6 Te at 3.50 Å [KTe₆ octahedron, angles 82 to 98°]", "K2": "6 Te at 3.50 Å [KTe₆ octahedron, angles 82 to 98°]", "Np": "6 Te at 3.17 Å [NpTe₆ octahedron]", "Pu": "6 Te (4 at 3.16 and 2 at 3.17 Å) [PuTe₆ octahedron]", "Te1": "1 Pu at 3.17 Å, 2 Np at 3.17 Å and 3 K at 3.50 Å", "Te2": "1 Pu at 3.16 Å, 2 Np at 3.17 Å and 3 K at 3.50 Å"}, "lowest_mixture_of_other_formulas": [{"formula": "K4Np3PuTe8", "space_group": "R-3m", "share_of_atoms": 0.8, "formation_energy_eV_per_atom": -1.442, "structure_is_from": "Alexandria"}, {"formula": "K3NpPu2Te6", "space_group": "C2/m", "share_of_atoms": 0.2, "formation_energy_eV_per_atom": -1.453, "structure_is_from": "Alexandria"}], "energy_above_that_mixture_meV_per_atom": -2}, "structure": {"cell": {"a": 7.942, "b": 13.736, "c": 8.487, "beta": 108.17}, "sites": [["K", "2a", 0, 0, 0], ["K", "4g", 0, 0.3328, 0], ["Np", "4h", 0, 0.1665, 0.5], ["Pu", "2d", 0, 0.5, 0.5], ["Te", "4i", 0.2391, 0, 0.7161], ["Te", "8j", 0.2381, 0.3337, 0.7156]], "relaxed_in": "r²SCAN+rVV10", "before_relaxation": {"source": "a calculated one from the Alexandria database", "space_group": "C2/m", "cell": {"a": 7.909, "b": 13.699, "c": 8.606, "beta": 107.84}, "sites": [["K", "2a", 0, 0, 0], ["K", "4g", 0, 0.3341, 0], ["Np", "4h", 0, 0.1667, 0.5], ["Pu", "2d", 0, 0.5, 0.5], ["Te", "4i", 0.2337, 0, 0.7092], ["Te", "8j", 0.2378, 0.332, 0.7093]]}}, "notes_on_the_results": {"notes": ["Through its 6 Te, Np shares edges with 3 Np and 3 Pu. Through its 6 Te, Pu shares edges with 6 Np. That count leaves out K.", "The relaxed crystal is itself among the listed phases, one from Alexandria.", "The band gap is indirect, from Γ to a point near k = (0.02, 0.75, −0.48). Both edges of the gap belong to the majority spin. The least direct gap within one spin lies at a point near k = (0.42, 0, −0.32). Here k is in the reciprocal axes of the conventional cell.", "Spin–orbit coupling changes the gap by at most a third, and on average narrows the direct gaps by under a third of the least one, so the bands are taken not to be inverted by it.", "A run with spin–orbit coupling can settle in several states, so it was started both afresh and from the saved density of a run without the coupling. The two ended 4 meV per Np or Pu atom apart, which is too close to rank. The values with the coupling are those of the start from the density, and the fresh start had a gap of 0.33 eV. These starts can't rule out a still lower state. Each run that read the density was on the DFT code, and its time includes a repeat of the run that saved it.", "The runs that ranked the magnetic orders may have filled the f orbitals differently. Another order may be as low or lower, so the one that is given isn't established."]}, "run_times": {"relaxation_and_ground_state": ["The learned potential PET-OMat, first guess at the structure, which DFT may not use (12 atoms): 6 s on 4 vCPUs (AMD EPYC).", "r²SCAN+rVV10 single point, 5 runs (12 atoms, spin-polarised): from 4.3 min to 11 min (both of those: 30 k-points, light settings) on 4 vCPUs (Intel Xeon), summing to 36 min.", "r²SCAN+rVV10 single point, 15 runs (spin-polarised): from 51 s (12 atoms, 42 k-points, light settings) to 28 min (48 atoms, 12 k-points, light settings) on 16 vCPUs, summing to 1.7 h.", "r²SCAN+rVV10 single point (48 atoms, 30 k-points, spin-polarised): 97 min on 32 vCPUs (Intel Xeon).", "r²SCAN+rVV10 relaxation, with its SCF unconverged, 5 runs (spin-polarised): from 2.9 min (12 atoms, 45 k-points) to 49 min (48 atoms, 36 k-points) on 16 vCPUs (Intel Xeon), summing to 71 min.", "r²SCAN+rVV10 relaxation, 4 runs (spin-polarised): from 4.9 min (24 atoms, 30 k-points, 6 steps) to 24 min (12 atoms, 45 k-points, 6 steps) on 16 vCPUs, summing to 46 min.", "r²SCAN+rVV10 relaxation, 7 runs (spin-polarised): from 6.5 min (12 atoms, 100 k-points, 2 steps) to 3.3 h (48 atoms, 30 k-points, 4 steps) on 32 vCPUs, summing to 7.1 h.", "r²SCAN+rVV10 single point, with its SCF unconverged (24 atoms, 16 k-points, spin-polarised, light settings): 3.4 min on 16 vCPUs (Intel Xeon).", "r²SCAN+rVV10 single point with band energies, 3 runs (12 atoms, spin-polarised): from 5.9 min (30 k-points, bands at 17 k-points) to 16 min (144 k-points, bands at 85 k-points) on 16 vCPUs (Intel Xeon), summing to 35 min.", "r²SCAN+rVV10+SOC single point with band energies, 2 runs (12 atoms, 30 k-points): 17 min (bands at 17 k-points) and 27 min (with a search for the band edges over many further k-points) on 16 vCPUs (Intel Xeon).", "r²SCAN+rVV10+SOC single point with band energies, 2 runs (12 atoms, 30 k-points): 36 min (bands at 17 k-points) and 2.9 h (with a search for the band edges over many further k-points) on 4 vCPUs (Intel Xeon).", "Together these used 377 vCPU-hours."]}}